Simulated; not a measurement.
{"formula": "C30H40FeN2S6", "space_group": "P-1", "property": "refractive index and optical absorption", "method": {"name": "r²SCAN+rVV10 by independent particles, moved to HSE06's gap, without excitons, local fields, phonons or spin–orbit coupling", "program": "dft", "known_error": "We have no test on magnets, and in our tests on 54 other crystals with direct gaps over 1.2 eV, it missed the refractive index measured below the gap by 3% on average."}, "notes": ["HSE06 can open a false gap in a magnetic chalcogenide, pnictide or intermetallic compound of V, Cr, Fe, Co or Ni that is really a metal, or make a real gap far too wide: in one of our tests three times the measured one.", "The onsets share the error of HSE06's gap. In our tests on 44 magnetic insulators of 3d metals, HSE06 missed the measured gap, mostly an edge of absorption, by 0.7 eV on average, and was usually too wide.", "Coordinates of k are in the reciprocal axes of the conventional cell.", "The remaining notes are on the crystal's structure and ground state.", "Without a U, the gap in r²SCAN+rVV10 of a compound with moments on an open d shell can be several times too narrow.", "r²SCAN+rVV10 can choose the wrong magnetic order, or give one to a crystal that really has none."], "caution": "The crystal's structure or ground state is in some doubt; see the notes after the results.", "structure": {"cell": {"a": 9.047, "b": 9.634, "c": 10.457, "alpha": 76.23, "beta": 64.68, "gamma": 71.01}, "sites": [["N", "2i", 0.3847, 0.3987, 0.312], ["H", "2i", 0.0015, 0.2498, 0.1952], ["H", "2i", 0.0472, 0.2558, 0.6912], ["H", "2i", 0.0956, 0.3159, 0.0135], ["H", "2i", 0.1123, 0.323, 0.7972], ["H", "2i", 0.0788, 0.584, 0.2245], ["H", "2i", 0.1065, 0.5868, 0.8798], ["H", "2i", 0.1001, 0.5303, 0.5228], ["H", "2i", 0.0957, 0.8973, 0.3003], ["H", "2i", 0.1792, 0.8786, 0.6539], ["H", "2i", 0.2065, 0.5473, 0.6242], ["H", "2i", 0.2437, 0.6434, 0.451], ["H", "2i", 0.2153, 0.023, 0.1885], ["H", "2i", 0.2566, 0.0255, 0.6523], ["H", "2i", 0.3172, 0.8348, 0.2149], ["H", "2i", 0.3377, 0.3055, 0.5198], ["H", "2i", 0.3501, 0.1188, 0.7856], ["H", "2i", 0.3563, 0.1024, 0.9553], ["H", "2i", 0.3902, 0.8468, 0.6361], ["H", "2i", 0.4831, 0.4177, 0.4509], ["H", "2i", 0.5046, 0.9775, 0.8322], ["Fe", "1a", 0, 0, 0], ["C", "2i", -0.0035, 0.694, 0.2115], ["C", "2i", 0.0234, 0.6977, 0.9008], ["C", "2i", 0.0904, 0.7825, 0.0824], ["C", "2i", 0.1058, 0.7817, 0.9408], ["C", "2i", 0.1841, 0.8797, 0.0775], ["C", "2i", 0.2092, 0.8778, 0.8472], ["C", "2i", 0.2194, 0.5407, 0.5171], ["C", "2i", 0.2034, 0.911, 0.2015], ["C", "2i", 0.26, 0.9091, 0.6898], ["C", "2i", 0.2584, 0.9389, 0.931], ["C", "2i", 0.3119, 0.3115, 0.2851], ["C", "2i", 0.3632, 0.409, 0.4567], ["C", "2i", 0.3721, 0.0401, 0.8739], ["C", "2i", 0.4642, 0.4645, 0.0681], ["C", "2i", 0.473, 0.4847, 0.1942], ["S", "2i", 0.2023, 0.1946, 0.4002], ["S", "2i", 0.349, 0.3356, 0.1044], ["S", "2i", 0.4252, 0.4042, 0.7936]], "relaxed_in": "r²SCAN+rVV10", "starting_structure": "a measured one from the Crystallography Open Database"}, "values": {"refractive_index_at_long_wavelengths": 1.88, "electronic_permittivity": 3.56, "refractive_index_at_589_nm": 1.98, "refractive_index_at_589_nm_by_polarisation": {"at 51° from a": 1.71, "at 41° from c": 1.98, "at 49° from c": 2.25}, "birefringence_at_long_wavelengths": 0.307, "birefringence_at_589_nm": 0.541, "abbe_number": null, "onset_of_direct_absorption_at_1_per_μm_eV": 1.67, "onset_above_band_gap_eV": 0.86, "onset_of_direct_absorption_at_10_per_μm_eV": 2.77, "direct_absorption_at_589_nm_per_μm": 0, "efficiency_of_an_ideal_solar_cell_0.5_μm_thick_by_direct_absorption_percent": 2.6}, "ground_state": {"method": "r²SCAN+rVV10", "program": "dft", "energy_above_hull_meV_per_atom": 134, "magnetic_order": "ferrimagnetic", "kind_of_order_is_decided_in_this_method": false}, "notes_on_the_results": {"notes": ["Every transition is moved up by 1.33 eV, which makes the least direct gap 1.67 eV, as in HSE06. The band gap in HSE06 is 0.81 eV, and without a phonon or the flip of a spin nothing is absorbed between the two.", "The transition across r²SCAN+rVV10's least direct gap, at the zone-boundary point k = (0.5, 0, 0.5), is forbidden or nearly so: its Kane energy 2|p|²/m is under 0.01 eV. No transition at that point up to 3.0 eV higher has a mean Kane energy of 1 eV.", "Some polarisation reaches 1 per μm at 1.67 eV, and each has done so by 2.93 eV. But they don't all reach it at once until 3.29 eV.", "Up to 9 eV, the mean ε₂, smoothed by 0.1 eV, has 9 peaks, of which the lowest in energy and the most prominent are 0.29 at 1.7 eV, 4.4 at 3.4 eV, 2.9 at 5.1 eV and 3.3 at 7.4 eV.", "The mean index rises by 0.2267 from 656 to 486 nm, for an Abbe number of 4.3, which doesn't count, since the crystal absorbs at or near those wavelengths.", "The mean indices, the absorption, its onsets and the efficiency are from n and k averaged over the three principal polarisations, whose permittivities are the eigenvalues of the complex tensor. The electronic permittivity is the mean of those eigenvalues in the static limit, and so needn't be the mean index squared.", "Sunlight (AM1.5G) offers 53.6 mA/cm² above the band gap of 0.81 eV, of which a film 500 nm thick on a mirror, with no reflection at its front, absorbs 6.1 by direct transitions. With only the radiative loss of a perfect absorber with that gap, a film's efficiency would be 2.6%. That is as uncertain as the absorption near the edge.", "The shift exceeds the gap that it corrects, so the strength of the absorption near the edge is uncertain. Where that absorption is strong, the index is uncertain too, even at long wavelengths. A first run for the transitions at the least direct gap, which isn't listed, settled in another electronic state. It was repeated from the ground state's saved density, and its time includes finding that density again. That density is from an SCF without the optical output, with a smearing of 0.05 eV, starting moments of up to 1.04 μB (the ground state's reach 1.04) and the default solver. The listed iterations are the optical run's alone. In a magnet one shift for all transitions is crude, and those within an ion's own shell, which colour many such crystals, are missing.", "The remaining notes are on the crystal's structure and ground state.", "The magnetic order is undecided, since the lowest states are too close to rank with confidence."]}, "run_times": {"this_property": ["HSE06 single point with band energies, 2 runs (79 atoms, 12 k-points, bands at 6 k-points, spin-polarised): 1.9 to 4.2 min each on 32 vCPUs (Intel Xeon).", "PBEsol+U single point, 6 runs (79 atoms, 6 k-points, spin-polarised): 7 to 30 s each on 16 vCPUs, summing to 1.8 min.", "PBEsol+U search for the lowest filling of the orbitals (79 atoms, 6 k-points, spin-polarised, light settings): 1.9 min on 16 vCPUs (Intel Xeon).", "r²SCAN+rVV10 single point with independent-particle optics (79 atoms, 144 k-points, 36-point k-mesh for the optics, 305 bands, k·p interpolation between the k-points, spin-polarised): 2.7 min on 16 vCPUs (AMD EPYC).", "r²SCAN+rVV10 single point with independent-particle optics (79 atoms, 144 k-points, 1 k-point for the optics, 92 empty bands, spin-polarised): 16 min on 16 vCPUs (Intel Xeon).", "Together these used 9.2 vCPU-hours."]}}